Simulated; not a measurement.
{"subject": "A step of wet etching: the Si–O bond of Si(CH₃)₂–O in the ring Si(CH₃)₂O(SiH₂O), attacked in water by OH⁻, with 3 further water molecules", "context": "The cluster is a free molecule that stands for one site of a low-k organosilicate, with no lattice to hold it. The etchant is met in TMAH, KOH and ammonia baths. Clusters and etchants are crossed systematically, so this needn't be a workable etch, and one step's rate isn't a film's etch rate.", "cluster_smiles": "C[Si:1]1(C)O[SiH2][O:2]1", "etchant_smiles": "[OH-:3]", "numbered_atoms": "1 is the centre, 2 leaves it, and 3 or an atom like it attacks. Protons on N, O, S and halogens are free to move, so the names are of the starting forms.", "total_charge": -1, "method": {"search": "A learned potential (OrbMol-v2), with a correction for the solvent that we fitted to DFT, searched at random for the complexes, intermediates and saddles, with protons passing directly or by way of the other molecules. It kept only paths on which the named etchant breaks the named bond, though a water may bind the centre too, and which leave the cluster's other bonds whole. So an attack by another of the molecules, on another bond or on a capping group may be faster. Most of that search ran on a quicker network that we taught to copy the potential, which then refined the lowest. All structures are closed shells, so no path by way of radicals, or of the solid's own electrons and holes, was searched.", "structures_and_vibrations": "B3LYP-D4 in PySCF, in a C-PCM continuum of water with SMD's radii (but at least 2 Å for metals), then converged the lowest candidates, followed each saddle downhill to both its ends by relaxations in short steps, and gave the vibrations, by differences of its forces. Its basis is def2-SVP on H to F, and def2-TZVP on heavier atoms without the main groups' f functions, with diffuse functions on N, chalcogens and halogens. Every structure, vibration and energy here is from DFT or beyond. ", "energies": "Final energies are single points by PySCF, in the def2-TZVPD basis with density fitting, in SMD's continuum of water at 25 °C, with SMD18's radii for Br and I and at least 2 Å for each metal. Elements past Kr have def2's scalar-relativistic core potentials, and there is no other relativity, no spin–orbit coupling and no counterpoise correction. The second continuum is C-PCM, with 1.2 times the van der Waals radii (1.32 Å for H, and at least 2.4 Å for metals) and no surface tensions. The values in a vacuum are on the same structures. There most ions with two or more negative charges don't bind their last electrons, which only the basis holds in. CCSD(T) is a composite estimate of its basis limit in a vacuum, with ωB97M-V's solvation energy added: Hartree–Fock in quadruple zeta, MP2's correlation extrapolated from triple and quadruple zeta (both by PySCF), and Psi4's DLPNO-CCSD(T) less its local MP2 in triple zeta, with its normal cut-offs, but for a tight one on pairs and looser ones on triples. The bases are jun-cc-pV(n+d)Z for H, B to F and Al to Cl, cc-pwCVnZ for the d block, and aug-cc-pwCVnZ less its highest diffuse shell for the heavier p block, with core potentials from Cu on. The d block's outer cores and the heavier p block's d shells are correlated, and other cores are frozen. On 14 small reactions of ours, the local approximation was 0.014 eV (0.6% of their mean size) from canonical CCSD(T) on average, and at most 0.04 eV (3%), and bound every complex a little too weakly.", "charges_and_bond_orders": "Charges, Wiberg's bond orders (both in intrinsic atomic orbitals) and frontier levels are ωB97M-V's in SMD. Atoms are numbered by their lines in that point's own structure, and angles are in degrees.", "free_energies": "A free energy adds to each method's energy the zero-point and thermal terms of a rigid rotor and harmonic oscillator, with Grimme's free-rotor entropy for soft modes, at 1 mol/L. Each state is the lowest arrangement that was found for it, with no symmetry number or entropy of conformers, so values are for one bond. Changes of conformer and of hydrogen bonds, the moves of protons away from an intermediate's centre or within the reactants' and products' complexes, and a metal's uptake of water are all taken to be fast.", "barriers_and_rates": "The barrier is the largest rise in free energy along the path, from the separate reactants, their complex, or any intermediate that is reached before that rise's top. B3LYP-D4, with estimated thermal terms, judges which minima off the path are so reached. But where such a minimum seemed deep enough to raise the barrier, and its way in lay within about 30 kJ/mol of that top, ωB97M-V at 25 °C settles it for all methods. Every method's barrier is along the path that is lowest by ωB97M-V, which needn't be its own lowest. Rates are Eyring's, with no tunnelling or recrossing. The continuum is that of pure water at 25 °C at every temperature, which is a rough stand-in for a hot or concentrated bath, and its own entropy is counted in the energy. Bringing molecules together costs a gas's entropy here, so a barrier from the separate reactants probably grows too fast with temperature, by roughly 15 kJ/mol in 100 K, and these rates give no reliable activation energy."}, "known_errors": "These calculations missed their check against measurements, in every method. On 31 measured rates of molecules in water, ωB97M-V's barriers are 13 kJ/mol (17%) off on average, which is over a hundredfold in rate. It orders 49 of 53 clearly different pairs of molecules' rates rightly, but its differences are about as far off as the measured ones are large. Against 19 etch rates of Si, Ge and their compounds, each taken as one site's barrier, it's 27 kJ/mol (30%) off, and orders only 16 of 21 clear pairs rightly, so it doesn't predict selectivities. Its 22 activation energies are 30 kJ/mol (51%) too low on average. No molecule tested an oxidation, fluoride's attack on Si, or any bond of Si or Ge but Si–O, and nothing tested HfO₂, ZrO₂, a low-k film or any III–V compound but AlN. For Si–O bonds, ωB97M-V's barriers are 13 kJ/mol (19%) too high on average for four methylsiloxanes with H₃O⁺ and OH⁻, but 30 (30%) too low against six etch rates of silica. Water's own path also runs in such a bath, so a barrier above water's doesn't mean that this etchant slows the step. In our own tests, three new searches in place of the one, with an earlier and less thorough way of following them up, moved 102 barriers by 4 kJ/mol (6%) on average, 13 of them by over 10, and by at most 26. Converging and vibrating the structures again in a triple-zeta basis on every atom moved 21 smaller cases' barriers by 1.2 kJ/mol (1.4%) on average, and by at most 4. The forces leave out the grid's response. Adding it, on a finer grid, moved 34 structures' free energies by 0.3 kJ/mol on average (0.4% of a typical barrier), and by at most 3.", "separate_reactants": {"about": "The zero of every level is the cluster alone at 1 mol/L, and the etchant together with its waters at 1 mol/L, each in the continuum.", "cluster": {"centre": "Si2", "centre's_charge": 1.71, "centre's_neighbours": [{"atoms": "Si2–O6", "group": "O(Si), which leaves", "length_ang": 1.71, "bond_order": 0.67, "charge": -1.05, "hydrogen_bonds_accepted": 0}, {"atoms": "Si2–C1", "group": "CH₃", "length_ang": 1.841, "bond_order": 0.84, "charge": -0.92, "angle_from_the_leaving_atom": 113}, {"atoms": "Si2–C3", "group": "CH₃", "length_ang": 1.841, "bond_order": 0.84, "charge": -0.92, "angle_from_the_leaving_atom": 113}, {"atoms": "Si2–O4", "group": "O(Si)", "length_ang": 1.71, "bond_order": 0.67, "charge": -1.05, "hydrogen_bonds_accepted": 0, "angle_from_the_leaving_atom": 87}], "highest_filled_eV": -10.425, "lowest_empty_eV": 1.013}, "etchant_with_its_waters": {"molecules": "OH⁻ + 3 H₂O", "highest_filled_eV": -9.85}}, "mechanism": "direct: no adduct of the new group was found to lie on the path", "lowest_path_found": [{"point": "the reactants' complex", "molecules": "Si₂C₂H₈O₂ + OH⁻ + 3 H₂O", "free_energy_at_25_C_kJ_per_mol": {"ωB97M-V": 34.5, "PBE0-D3(BJ)": 33.4, "r²SCAN-D4": 32.4, "LC-ωPBE-D3(BJ)": 36.6, "CCSD(T)": 35.0, "ωB97M-V in C-PCM": 36.9}, "energy_without_thermal_terms_by_ωB97M-V_kJ_per_mol": -21.8, "centre": "Si2", "centre's_charge": 1.71, "centre's_neighbours": [{"atoms": "Si2–O6", "group": "O(Si), which leaves", "length_ang": 1.706, "bond_order": 0.68, "charge": -1.04, "hydrogen_bonds_accepted": 0}, {"atoms": "Si2–C1", "group": "CH₃", "length_ang": 1.839, "bond_order": 0.84, "charge": -0.92, "angle_from_the_leaving_atom": 113}, {"atoms": "Si2–C3", "group": "CH₃", "length_ang": 1.839, "bond_order": 0.84, "charge": -0.92, "angle_from_the_leaving_atom": 113}, {"atoms": "Si2–O4", "group": "O(Si)", "length_ang": 1.718, "bond_order": 0.64, "charge": -1.0, "hydrogen_bonds_accepted": 2, "angle_from_the_leaving_atom": 87}]}, {"point": "saddle 1", "what": "Between the two ends of its descents, Si2–O9 forms, Si2–O6 breaks and H22 moves from O9 to O10.", "unstable_mode_per_cm": "63i", "that_mode_mostly_changes": ["Si2–O9"], "free_energy_at_25_C_kJ_per_mol": {"ωB97M-V": 36.9, "PBE0-D3(BJ)": 40.1, "r²SCAN-D4": 35.6, "LC-ωPBE-D3(BJ)": 42.1, "CCSD(T)": 39.8, "ωB97M-V in C-PCM": 39.4}, "energy_without_thermal_terms_by_ωB97M-V_kJ_per_mol": -22.6, "centre": "Si2", "centre's_charge": 1.69, "centre's_neighbours": [{"atoms": "Si2–O6", "group": "O(Si), which leaves", "length_ang": 1.731, "bond_order": 0.64, "charge": -1.05, "hydrogen_bonds_accepted": 0}, {"atoms": "Si2–C1", "group": "CH₃", "length_ang": 1.843, "bond_order": 0.84, "charge": -0.91, "angle_from_the_leaving_atom": 109}, {"atoms": "Si2–C3", "group": "CH₃", "length_ang": 1.844, "bond_order": 0.84, "charge": -0.91, "angle_from_the_leaving_atom": 108}, {"atoms": "Si2–O4", "group": "O(Si)", "length_ang": 1.717, "bond_order": 0.67, "charge": -1.01, "hydrogen_bonds_accepted": 1, "angle_from_the_leaving_atom": 86}, {"atoms": "Si2–O9", "group": "OH₂", "length_ang": 2.957, "bond_order": 0.06, "charge": -0.85, "hydrogen_bonds_accepted": 0, "angle_from_the_leaving_atom": 161}]}, {"point": "the products' complex", "molecules": "Si₂C₂H₉O₃⁻ + 3 H₂O", "free_energy_at_25_C_kJ_per_mol": {"ωB97M-V": -99.1, "PBE0-D3(BJ)": -98.0, "r²SCAN-D4": -106.2, "LC-ωPBE-D3(BJ)": -93.8, "CCSD(T)": -101.4, "ωB97M-V in C-PCM": -105.3}, "energy_without_thermal_terms_by_ωB97M-V_kJ_per_mol": -169.9, "centre": "Si2", "centre's_charge": 1.71, "centre's_neighbours": [{"atoms": "Si2–O6", "group": "O(Si), which leaves", "length_ang": 3.764, "bond_order": 0, "charge": -1.09, "hydrogen_bonds_accepted": 2}, {"atoms": "Si2–C1", "group": "CH₃", "length_ang": 1.859, "bond_order": 0.8, "charge": -0.93}, {"atoms": "Si2–C3", "group": "CH₃", "length_ang": 1.852, "bond_order": 0.82, "charge": -0.92}, {"atoms": "Si2–O4", "group": "O(Si)", "length_ang": 1.651, "bond_order": 0.73, "charge": -1.02, "hydrogen_bonds_accepted": 0}, {"atoms": "Si2–O7", "group": "OH", "length_ang": 1.665, "bond_order": 0.74, "charge": -0.91, "hydrogen_bonds_accepted": 1}]}], "barrier": {"at_25_C_kJ_per_mol": {"ωB97M-V": 36.9, "PBE0-D3(BJ)": 40.1, "r²SCAN-D4": 35.6, "LC-ωPBE-D3(BJ)": 42.1, "CCSD(T)": 39.8, "ωB97M-V in C-PCM": 39.4}, "range_over_the_methods_kJ_per_mol": 6.5, "that_range_as_percent_of_ωB97M-V's_barrier": 18, "by_ωB97M-V_it_runs": "from the separate reactants to saddle 1", "its_parts_by_ωB97M-V_kJ_per_mol": {"energy_in_a_vacuum": -50.0, "the_continuum": 27.3, "zero_point_energy": 7.7, "thermal_enthalpy": 0.1, "minus_T_times_entropy": 51.8}, "the_same_rise_by_the_structures'_B3LYP-D4_kJ_per_mol": 36.7}, "rates": [{"celsius": 25, "barrier_by_ωB97M-V_kJ_per_mol": 36.9, "log10_of_the_rate_per_second_with_1_mol_per_L_of_etchant": {"ωB97M-V": 6.3, "PBE0-D3(BJ)": 5.8, "r²SCAN-D4": 6.6, "LC-ωPBE-D3(BJ)": 5.4, "CCSD(T)": 5.8, "ωB97M-V in C-PCM": 5.9}, "log10_of_the_dilute_rate_constant_from_the_separate_reactants_by_ωB97M-V_L_per_mol_s": 6.3}, {"celsius": 80, "barrier_by_ωB97M-V_kJ_per_mol": 46.8, "log10_of_the_rate_per_second_with_1_mol_per_L_of_etchant": {"ωB97M-V": 5.9, "PBE0-D3(BJ)": 5.5, "r²SCAN-D4": 6.1, "LC-ωPBE-D3(BJ)": 5.2, "CCSD(T)": 5.5, "ωB97M-V in C-PCM": 5.6}}], "net_reaction": {"about": "That bond's reaction with the neutral reagent, between separate molecules in the continuum with no explicit water, each at 1 mol/L but for water, which is pure. Against eight measured equilibria, ωB97M-V's net reactions are 28 kJ/mol (109%) too favourable for the four in which HF replaces a borate's OH, and 6 (47%) off on average for the rest.", "smiles": "C[Si]1(C)O[SiH2]O1 + O >> C[Si](C)(O)O[SiH2]O", "free_energy_at_25_C_kJ_per_mol": {"ωB97M-V": -78.6, "PBE0-D3(BJ)": -77.4, "r²SCAN-D4": -82.1, "LC-ωPBE-D3(BJ)": -77.0, "CCSD(T)": -79.1, "ωB97M-V in C-PCM": -83.6}, "energy_without_thermal_terms_by_ωB97M-V_kJ_per_mol": -103.8}, "other_saddles_or_held_points": {"about": "These are the structures' own B3LYP-D4 energies, with no thermal terms, above the reactants' complex. None is on the paths above.", "list": [{"between": ["the products' complex", "an adduct"], "is_a_saddle": true, "energy_kJ_per_mol": 4.3, "changing_bonds_ang": ["Si–O 1.91", "O–H 1.04", "O–H 1.51", "O–H 1.17", "O–H 1.27"]}, {"between": ["the reactants' complex", "an adduct"], "is_a_saddle": true, "energy_kJ_per_mol": 11.8, "changing_bonds_ang": ["Si–O 2.73"]}]}, "starts_in_the_search": 9247, "series": ["Si(CH₃)₂ in a ring of O and SiH₂, in which what changes is the ring's size", "Si(CH₃)₂–O in the ring Si(CH₃)₂O(SiH₂O) with each etchant"], "structures_ang": {"the separate cluster": ["C 1.125 1.168 1.048", "Si 0.122 0.085 -0.052", "C 0.651 0.072 -1.816", "O -1.561 0.318 0.138", "Si -1.759 -1.229 0.760", "O -0.108 -1.485 0.586", "H 0.759 1.131 2.085", "H 1.082 2.212 0.694", "H 2.181 0.851 1.033", "H 0.601 1.091 -2.234", "H 1.694 -0.275 -1.897", "H 0.010 -0.589 -2.418", "H -2.584 -2.106 -0.092", "H -2.213 -1.246 2.164"], "the reactants' complex": ["C 0.519 -1.590 -2.426", "Si 0.110 0.180 -2.142", "C 1.537 1.338 -2.178", "O -0.878 0.406 -0.754", "Si -2.173 0.931 -1.697", "O -1.222 0.719 -3.063", "O -0.706 -1.626 1.287", "O -0.300 -0.656 5.375", "O 0.768 -0.304 3.038", "O 0.303 1.787 1.493", "H -0.385 -2.217 -2.384", "H 1.229 -1.940 -1.658", "H 0.995 -1.718 -3.412", "H 1.212 2.374 -1.998", "H 2.269 1.057 -1.402", "H 2.045 1.290 -3.156", "H -2.542 2.335 -1.444", "H -3.336 0.028 -1.639", "H -0.835 -0.969 0.578", "H 0.136 -0.540 4.459", "H -0.709 -1.533 5.348", "H -0.121 -1.149 1.958", "H 1.694 -0.585 3.010", "H 0.513 1.003 2.094", "H -0.124 1.379 0.717"], "saddle 1": ["C 0.400 0.276 -1.556", "Si 1.504 0.073 -0.095", "C 2.437 1.557 0.477", "O 0.925 -0.960 1.148", "Si 2.064 -2.145 0.788", "O 2.647 -1.180 -0.439", "O -1.822 -1.768 1.085", "O -3.185 0.227 -2.392", "O -0.707 1.581 1.160", "O -2.868 0.480 0.180", "H 1.029 0.405 -2.453", "H -0.257 1.152 -1.463", "H -0.221 -0.622 -1.701", "H 3.160 1.838 -0.308", "H 3.003 1.326 1.393", "H 1.779 2.415 0.668", "H 3.029 -2.376 1.881", "H 1.455 -3.409 0.328", "H -2.273 -0.929 0.753", "H -3.071 0.335 -1.385", "H -0.883 -1.510 1.156", "H -1.567 1.170 0.809", "H -0.613 1.229 2.056", "H -2.288 0.074 -2.722", "H -3.676 0.759 0.633"], "the products' complex": ["C -1.201 0.384 -2.537", "Si -0.979 0.793 -0.737", "C -2.150 2.088 -0.119", "O -1.188 -0.580 0.156", "Si -0.606 -2.125 0.341", "O 0.990 -2.201 0.417", "O 0.558 1.380 -0.476", "O 2.069 -1.161 2.569", "O 1.241 1.488 2.265", "O 2.381 -0.529 -1.023", "H -0.464 -0.370 -2.860", "H -1.070 1.281 -3.164", "H -2.208 -0.022 -2.724", "H -1.974 2.300 0.948", "H -2.026 3.027 -0.682", "H -3.194 1.755 -0.236", "H -1.259 -2.619 1.588", "H -1.151 -2.916 -0.805", "H 1.885 -1.222 -0.472", "H 1.641 -1.600 1.764", "H 1.675 -1.601 3.337", "H 1.527 0.556 2.412", "H 0.987 1.512 1.318", "H 1.298 0.761 -0.723", "H 3.218 -0.381 -0.557"]}, "run_times": ["search by a learned potential (OrbMol-v2) plus a model of solvation (25 atoms): 659 s on 32 vCPUs (Intel Xeon).", "convergence of saddles, with the descents to their ends, by B3LYP-D4 in C-PCM water, in PySCF, 3 runs (25 atoms): 328 to 482 s each on 8 vCPUs (AMD EPYC).", "relaxation of the lowest candidates by B3LYP-D4 in C-PCM water, in PySCF, 3 runs (25 atoms): 114 to 252 s each on 8 vCPUs (AMD EPYC, Intel Xeon).", "vibrations by B3LYP-D4 in C-PCM water, in PySCF, 4 runs (17 to 25 atoms): 228 to 681 s each on 16 vCPUs (AMD EPYC, Intel Xeon).", "def2-TZVPD single points in PySCF, in four functionals in SMD water, and in ωB97M-V also in C-PCM and a vacuum, 9 runs (3 to 25 atoms): 18 to 910 s each on 4 vCPUs (AMD EPYC).", "search by a learned potential (OrbMol-v2) plus a model of solvation, 3 runs (11 to 17 atoms): 17 to 298 s each on 16 vCPUs (AMD EPYC, Intel Xeon).", "relaxation of the lowest candidates by B3LYP-D4 in C-PCM water, in PySCF, 4 runs (3 to 17 atoms): 17 to 349 s each on 4 vCPUs (AMD EPYC).", "vibrations by B3LYP-D4 in C-PCM water, in PySCF, 3 runs (3 to 14 atoms): 7 to 333 s each on 4 vCPUs (AMD EPYC).", "search by a learned potential (OrbMol-v2) plus a model of solvation (3 atoms): 10 s on 4 vCPUs (AMD EPYC)."]}